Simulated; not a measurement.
{"formula": "Nb14PtSn", "space_group": "Cmmm", "property": "electric field gradients and quadrupole couplings", "method": {"name": "r²SCAN", "program": "our DFT code", "known_error": "In our tests on 74 crystals, 83 quadrupole couplings of various elements lay typically 10% from the measured ones, and within 25% four times in five, though small ones can be far off."}, "notes": ["The gradients are for atoms at rest. Vzz is the tensor's principal value of largest size. A coupling is the size of eQVzz/h, for the isotope's tabulated quadrupole moment Q (Stone, IAEA, INDC(NDS)-0833, 2021). A site's number counts its element's sites in the structure's order. The gradients are calculated with harder PAW data than usual, which can change the gradients at elements other than Pt by about a tenth.", "Spin–orbit coupling is left out, which can move the gradients at and beside Pt and Sn. In our tests it moved some heavy elements' by next to nothing, and Bi's in Bi₂Se₃ by over half.", "The gradient at Pt is what is left of large parts that cancel. In our repeats of gradients over 0.3 × 10²¹ V/m² that passed our other checks, our DFT code's and VASP's sizes differed by over a quarter at 3 of 36 sites of Pd and 12 of 55 of Pt."], "caution": "Some of these results are doubtful; see the notes after them.", "values": {"sites": {"Nb1": {"Vzz_1e21_V_per_m2": 1.29, "asymmetry": 0.59, "isotope": "93Nb", "quadrupole_coupling_size_MHz": 9.94, "highest_NQR_line_MHz": 1.61}, "Nb2": {"Vzz_1e21_V_per_m2": -2.8, "asymmetry": 0.74, "isotope": "93Nb", "quadrupole_coupling_size_MHz": 21.7, "highest_NQR_line_MHz": 3.45}, "Nb3": {"Vzz_1e21_V_per_m2": -2.02, "asymmetry": 0.24, "isotope": "93Nb", "quadrupole_coupling_size_MHz": 15.7, "highest_NQR_line_MHz": 2.6}, "Nb4": {"Vzz_1e21_V_per_m2": 3.16, "asymmetry": 0.6, "isotope": "93Nb", "quadrupole_coupling_size_MHz": 24.4, "highest_NQR_line_MHz": 3.95}, "Nb5": {"Vzz_1e21_V_per_m2": -3.74, "asymmetry": 0.45, "isotope": "93Nb", "quadrupole_coupling_size_MHz": 29.0, "highest_NQR_line_MHz": 4.74}, "Nb6": {"Vzz_1e21_V_per_m2": 1.51, "asymmetry": 0.72, "isotope": "93Nb", "quadrupole_coupling_size_MHz": 11.7, "highest_NQR_line_MHz": 1.86}, "Sn": {"Vzz_1e21_V_per_m2": -2.25, "asymmetry": 0.78}}}, "structure": {"cell": {"a": 6.843, "b": 9.207, "c": 9.137}, "sites": [["Nb", "2a", 0, 0, 0], ["Nb", "2b", 0.5, 0, 0], ["Nb", "4e", 0.25, 0.25, 0], ["Nb", "4f", 0.25, 0.25, 0.5], ["Nb", "8n", 0, 0.2458, 0.2564], ["Nb", "8o", 0.2598, 0, 0.2479], ["Pt", "2c", 0.5, 0, 0.5], ["Sn", "2d", 0, 0, 0.5]], "relaxed_in": "r²SCAN", "starting_structure": "a calculated one from the Alexandria database"}, "ground_state": {"method": "r²SCAN", "program": "our DFT code", "energy_above_hull_meV_per_atom": 50, "magnetic_order": "none"}, "notes_on_the_results": {"notes": ["At Pt, a coarser mesh of k-points changes the gradient by 19%.", "By Löwdin's projections, Pt's d orbitals hold 8.79 electrons, and dxy + dx²−y² − (dxz + dyz)/2 − dz² is +0.07, with z along the axis of Vzz. These counts move charge from anions to cations, so they compare only between sites with like neighbours, and to about 0.03 electron. A positive imbalance makes Vzz more positive, but uneven p orbitals, which aren't counted, often outweigh it.", "At Nb1, Nb2, Nb3, Nb4, Nb5, Nb6 and Sn, a coarser mesh of k-points may change the gradient by up to a quarter, or by 0.04 × 10²¹ V/m² where it is small."]}, "run_times": {"this_property": ["Our DFT code, r²SCAN single point with electric field gradients, 2 runs (16 atoms, 800 eV cutoff): 45 s (360 k-points) and 70 s (847 k-points) on 16 vCPUs (AMD EPYC).", "Our DFT code, r²SCAN single point (16 atoms, 768 k-points): 44 s on 16 vCPUs (Intel Xeon).", "Together these used 42 vCPU-minutes."]}}